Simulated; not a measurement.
{"material": "amorphous Mg₂Nb₂O₇ on GaN", "family": "amorphous insulators on GaN and silicon carbide", "design": {"channel": "GaN", "host": "Mg", "guest": "Nb", "share": 0.5, "nitrogen": 0}, "what": "one periodic stack of amorphous Mg₂Nb₂O₇ and GaN(0001), with two interfaces", "formula": "Ga120Mg20Nb20H18N120O79", "method": "Quenched from the melt with the learned potential PET-MAD, and partly relaxed in r²SCAN with the channel's inner planes held. The barriers use this stack's line-up, HSE06 edges for the channel, and dielectric-dependent PBE0 edges for the vibrating glass. The channel is two mirrored halves, whose backs are capped with hydrogen and face each other across a gap.", "check_against_measurements": {"summary": "Barriers for holes were compared with 18 photoemission values from three groups, mostly of simple oxides on GaN. A change of insulator within one group's values was 0.63 eV off, against 1.03 eV for predicting no change, but among the metal oxides alone it was hardly better than predicting no change. Barriers for electrons failed the same check (1.6 eV off, no better than no change), and oxynitrides, the interface's own dipole and the other properties are unchecked.", "properties": {"barrier for holes": {"bar": "missed, with an error in a change of 0.63 eV, where 0.5 was allowed and predicting no change gives 1.03", "least_change_taken_as_resolved": "0.65 eV"}}, "failed": {"barrier for electrons": "an error in a change of 1.63 eV, against a bar of 0.50 and 1.60 for predicting no change"}}, "known_limit": "Against 12 measured cases on GaN and SiC, ten of this method's conduction edges were within about 0.8 eV, as often high as low. MgO's was about 3 eV too low, and that of an oxide of Al and Ti 1.5 eV too high. So a change in the barrier for electrons between insulators was no better than predicting none.", "caveats": ["By our own rule, a cell is partly crystallised if its cations' strongest Bragg peak is over half a perfect crystal's. Glassy ones have 0.15 to 0.4 of it, and some lie between.", "The hybrid's gaps of these glasses can miss those of real films by about 2 eV either way. Silica's is 9.9 eV against a measured 8.9 (Afanas'ev and Stesmans, 2000), and MgO's barriers on GaN are 2.3 eV for holes and 0.1 for electrons, against a measured 1.2 and 2.8 (Supardan and colleagues, 2019)."], "against_photoemission": "This very pair wasn't compared. In the check's MgO on GaN, the insulator's conduction edge over the channel's valence edge is 2.91 eV below one group's measured value, and the barrier for holes is 1.12 eV above one group's measured value. This design may miss by another amount.", "quench_ps": 14.4, "partly_crystallised": false, "strongest_bragg_peak_of_the_cations": 0.406, "barriers_ev": {"electrons": 0.817, "holes": 1.708}, "r2scan_gap_at_one_k_point_ev": 2.413, "largest_force_left_ev_angstrom": 0.039, "structure_from_learned_potential": {"lattice_angstrom": [[9.567, 5.524, 0.0], [-9.567, 5.524, 0.0], [0.0, 0.0, 46.604]], "sites_fractional": [["Ga", 0.0, 0.4961, 0.602], ["Ga", 0.1658, 0.8345, 0.5997], ["Ga", 0.0023, 0.0002, 0.6039], ["Ga", 0.1645, 0.3305, 0.603], ["Ga", 0.3311, 0.6634, 0.6012], ["Ga", 0.3311, 0.1675, 0.6012], ["Ga", 0.5027, 0.4993, 0.6005], ["Ga", 0.6674, 0.8296, 0.6033], ["Ga", 0.4998, 0.9991, 0.6019], ["Ga", 0.6648, 0.3253, 0.6029], ["Ga", 0.8339, 0.6651, 0.6032], ["Ga", 0.835, 0.1649, 0.6021], ["N", 0.1646, 0.6649, 0.5879], ["N", 0.335, 0.0018, 0.5879], ["N", 0.1638, 0.1653, 0.5877], ["N", 0.3327, 0.4975, 0.589], ["N", 0.5006, 0.8307, 0.589], ["N", 0.5016, 0.3318, 0.5879], ["N", 0.6692, 0.6665, 0.5877], ["N", 0.8334, 0.9966, 0.5893], ["N", 0.6673, 0.1614, 0.5879], ["N", 0.8317, 0.4965, 0.5897], ["N", 0.9978, 0.8321, 0.5884], ["N", 0.9999, 0.3309, 0.5876], ["Ga", 0.166, 0.666, 0.5461], ["Ga", 0.3341, 0.0009, 0.5461], ["Ga", 0.1657, 0.1663, 0.5464], ["Ga", 0.3328, 0.499, 0.5466], ["Ga", 0.5009, 0.8333, 0.5467], ["Ga", 0.5005, 0.3329, 0.5463], ["Ga", 0.6676, 0.6673, 0.5463], ["Ga", 0.8336, 0.9995, 0.5471], ["Ga", 0.6671, 0.1661, 0.5463], ["Ga", 0.8329, 0.4996, 0.5471], ["Ga", 0.999, 0.8335, 0.5465], ["Ga", 1.0, 0.3327, 0.5463], ["N", 0.0, 0.5, 0.5326], ["N", 0.1667, 0.8333, 0.5326], ["N", 0.0, 0.0, 0.5326], ["N", 0.1667, 0.3333, 0.5326], ["N", 0.3333, 0.6667, 0.5326], ["N", 0.3333, 0.1667, 0.5326], ["N", 0.5, 0.5, 0.5326], ["N", 0.6667, 0.8333, 0.5326], ["N", 0.5, 0.0, 0.5326], ["N", 0.6667, 0.3333, 0.5326], ["N", 0.8333, 0.6667, 0.5326], ["N", 0.8333, 0.1667, 0.5326], ["Ga", 0.0, 0.5, 0.4906], ["Ga", 0.1667, 0.8333, 0.4906], ["Ga", 0.0, 0.0, 0.4906], ["Ga", 0.1667, 0.3333, 0.4906], ["Ga", 0.3333, 0.6667, 0.4906], ["Ga", 0.3333, 0.1667, 0.4906], ["Ga", 0.5, 0.5, 0.4906], ["Ga", 0.6667, 0.8333, 0.4906], ["Ga", 0.5, 0.0, 0.4906], ["Ga", 0.6667, 0.3333, 0.4906], ["Ga", 0.8333, 0.6667, 0.4906], ["Ga", 0.8333, 0.1667, 0.4906], ["N", 0.1667, 0.6667, 0.4768], ["N", 0.3333, 1.0, 0.4768], ["N", 0.1667, 0.1667, 0.4768], ["N", 0.3333, 0.5, 0.4768], ["N", 0.5, 0.8333, 0.4768], ["N", 0.5, 0.3333, 0.4768], ["N", 0.6667, 0.6667, 0.4768], ["N", 0.8333, 1.0, 0.4768], ["N", 0.6667, 0.1667, 0.4768], ["N", 0.8333, 0.5, 0.4768], ["N", 0.0, 0.8333, 0.4768], ["N", 1.0, 0.3333, 0.4768], ["Ga", 0.1667, 0.6667, 0.4349], ["Ga", 0.3333, 1.0, 0.4349], ["Ga", 0.1667, 0.1667, 0.4349], ["Ga", 0.3333, 0.5, 0.4349], ["Ga", 0.5, 0.8333, 0.4349], ["Ga", 0.5, 0.3333, 0.4349], ["Ga", 0.6667, 0.6667, 0.4349], ["Ga", 0.8333, 1.0, 0.4349], ["Ga", 0.6667, 0.1667, 0.4349], ["Ga", 0.8333, 0.5, 0.4349], ["Ga", 0.0, 0.8333, 0.4349], ["Ga", 1.0, 0.3333, 0.4349], ["N", 0.0, 0.5, 0.4211], ["N", 0.1667, 0.8333, 0.4211], ["N", 0.0, 0.0, 0.4211], ["N", 0.1667, 0.3333, 0.4211], ["N", 0.3333, 0.6667, 0.4211], ["N", 0.3333, 0.1667, 0.4211], ["N", 0.5, 0.5, 0.4211], ["N", 0.6667, 0.8333, 0.4211], ["N", 0.5, 0.0, 0.4211], ["N", 0.6667, 0.3333, 0.4211], ["N", 0.8333, 0.6667, 0.4211], ["N", 0.8333, 0.1667, 0.4211], ["Ga", 0.0, 0.5, 0.3791], ["Ga", 0.1667, 0.8333, 0.3791], ["Ga", 0.0, 0.0, 0.3791], ["Ga", 0.1667, 0.3333, 0.3791], ["Ga", 0.3333, 0.6667, 0.3791], ["Ga", 0.3333, 0.1667, 0.3791], ["Ga", 0.5, 0.5, 0.3791], ["Ga", 0.6667, 0.8333, 0.3791], ["Ga", 0.5, 0.0, 0.3791], ["Ga", 0.6667, 0.3333, 0.3791], ["Ga", 0.8333, 0.6667, 0.3791], ["Ga", 0.8333, 0.1667, 0.3791], ["N", 0.1667, 0.6667, 0.3654], ["N", 0.3333, 1.0, 0.3654], ["N", 0.1667, 0.1667, 0.3654], ["N", 0.3333, 0.5, 0.3654], ["N", 0.5, 0.8333, 0.3654], ["N", 0.5, 0.3333, 0.3654], ["N", 0.6667, 0.6667, 0.3654], ["N", 0.8333, 1.0, 0.3654], ["N", 0.6667, 0.1667, 0.3654], ["N", 0.8333, 0.5, 0.3654], ["N", 0.0, 0.8333, 0.3654], ["N", 1.0, 0.3333, 0.3654], ["H", 0.3333, 1.0, 0.3435], ["H", 0.1667, 0.1667, 0.3435], ["H", 0.3333, 0.5, 0.3435], ["H", 0.5, 0.8333, 0.3435], ["H", 0.6667, 0.6667, 0.3435], ["H", 0.6667, 0.1667, 0.3435], ["H", 0.8333, 0.5, 0.3435], ["H", 0.0, 0.8333, 0.3435], ["H", 1.0, 0.3333, 0.3435], ["Ga", 0.9991, 0.5006, 1.0], ["Ga", 0.168, 0.8375, 1.0], ["Ga", 0.0022, 0.0013, 0.0003], ["Ga", 0.1649, 0.3329, 0.0022], ["Ga", 0.3305, 0.6682, 0.0007], ["Ga", 0.3339, 0.1683, 0.9998], ["Ga", 0.5009, 0.5035, 0.9999], ["Ga", 0.6642, 0.8321, 0.9987], ["Ga", 0.501, 0.0017, 0.9982], ["Ga", 0.6671, 0.3348, 0.9978], ["Ga", 0.8331, 0.6691, 0.9992], ["Ga", 0.8355, 0.1686, 0.0017], ["N", 0.1644, 0.6695, 0.0135], ["N", 0.3358, 0.0027, 0.0135], ["N", 0.1676, 0.1666, 0.0144], ["N", 0.3324, 0.5013, 0.0139], ["N", 0.4992, 0.8345, 0.0132], ["N", 0.501, 0.335, 0.013], ["N", 0.6656, 0.6689, 0.0141], ["N", 0.8327, 0.9982, 0.0134], ["N", 0.6679, 0.1697, 0.0133], ["N", 0.8321, 0.5006, 0.013], ["N", 0.0007, 0.8346, 0.0137], ["N", 0.0001, 0.3355, 0.0149], ["Ga", 0.1662, 0.6671, 0.0556], ["Ga", 0.3342, 0.0004, 0.0553], ["Ga", 0.167, 0.1662, 0.056], ["Ga", 0.3339, 0.5005, 0.0558], ["Ga", 0.5005, 0.834, 0.0552], ["Ga", 0.5006, 0.3336, 0.0551], ["Ga", 0.6667, 0.6673, 0.0555], ["Ga", 0.833, 0.999, 0.0554], ["Ga", 0.6664, 0.1674, 0.0552], ["Ga", 0.8327, 0.4998, 0.055], ["Ga", 0.9999, 0.8331, 0.0555], ["Ga", 0.9999, 0.3338, 0.0563], ["N", 0.0, 0.5, 0.0695], ["N", 0.1667, 0.8333, 0.0695], ["N", 0.0, 0.0, 0.0695], ["N", 0.1667, 0.3333, 0.0695], ["N", 0.3333, 0.6667, 0.0695], ["N", 0.3333, 0.1667, 0.0695], ["N", 0.5, 0.5, 0.0695], ["N", 0.6667, 0.8333, 0.0695], ["N", 0.5, 0.0, 0.0695], ["N", 0.6667, 0.3333, 0.0695], ["N", 0.8333, 0.6667, 0.0695], ["N", 0.8333, 0.1667, 0.0695], ["Ga", 0.0, 0.5, 0.1115], ["Ga", 0.1667, 0.8333, 0.1115], ["Ga", 0.0, 0.0, 0.1115], ["Ga", 0.1667, 0.3333, 0.1115], ["Ga", 0.3333, 0.6667, 0.1115], ["Ga", 0.3333, 0.1667, 0.1115], ["Ga", 0.5, 0.5, 0.1115], ["Ga", 0.6667, 0.8333, 0.1115], ["Ga", 0.5, 0.0, 0.1115], ["Ga", 0.6667, 0.3333, 0.1115], ["Ga", 0.8333, 0.6667, 0.1115], ["Ga", 0.8333, 0.1667, 0.1115], ["N", 0.1667, 0.6667, 0.1252], ["N", 0.3333, 1.0, 0.1252], ["N", 0.1667, 0.1667, 0.1252], ["N", 0.3333, 0.5, 0.1252], ["N", 0.5, 0.8333, 0.1252], ["N", 0.5, 0.3333, 0.1252], ["N", 0.6667, 0.6667, 0.1252], ["N", 0.8333, 1.0, 0.1252], ["N", 0.6667, 0.1667, 0.1252], ["N", 0.8333, 0.5, 0.1252], ["N", 0.0, 0.8333, 0.1252], ["N", 1.0, 0.3333, 0.1252], ["Ga", 0.1667, 0.6667, 0.1672], ["Ga", 0.3333, 1.0, 0.1672], ["Ga", 0.1667, 0.1667, 0.1672], ["Ga", 0.3333, 0.5, 0.1672], ["Ga", 0.5, 0.8333, 0.1672], ["Ga", 0.5, 0.3333, 0.1672], ["Ga", 0.6667, 0.6667, 0.1672], ["Ga", 0.8333, 1.0, 0.1672], ["Ga", 0.6667, 0.1667, 0.1672], ["Ga", 0.8333, 0.5, 0.1672], ["Ga", 0.0, 0.8333, 0.1672], ["Ga", 1.0, 0.3333, 0.1672], ["N", 0.0, 0.5, 0.1809], ["N", 0.1667, 0.8333, 0.1809], ["N", 0.0, 0.0, 0.1809], ["N", 0.1667, 0.3333, 0.1809], ["N", 0.3333, 0.6667, 0.1809], ["N", 0.3333, 0.1667, 0.1809], ["N", 0.5, 0.5, 0.1809], ["N", 0.6667, 0.8333, 0.1809], ["N", 0.5, 0.0, 0.1809], ["N", 0.6667, 0.3333, 0.1809], ["N", 0.8333, 0.6667, 0.1809], ["N", 0.8333, 0.1667, 0.1809], ["Ga", 0.0, 0.5, 0.2229], ["Ga", 0.1667, 0.8333, 0.2229], ["Ga", 0.0, 0.0, 0.2229], ["Ga", 0.1667, 0.3333, 0.2229], ["Ga", 0.3333, 0.6667, 0.2229], ["Ga", 0.3333, 0.1667, 0.2229], ["Ga", 0.5, 0.5, 0.2229], ["Ga", 0.6667, 0.8333, 0.2229], ["Ga", 0.5, 0.0, 0.2229], ["Ga", 0.6667, 0.3333, 0.2229], ["Ga", 0.8333, 0.6667, 0.2229], ["Ga", 0.8333, 0.1667, 0.2229], ["N", 0.1667, 0.6667, 0.2366], ["N", 0.3333, 1.0, 0.2366], ["N", 0.1667, 0.1667, 0.2366], ["N", 0.3333, 0.5, 0.2366], ["N", 0.5, 0.8333, 0.2366], ["N", 0.5, 0.3333, 0.2366], ["N", 0.6667, 0.6667, 0.2366], ["N", 0.8333, 1.0, 0.2366], ["N", 0.6667, 0.1667, 0.2366], ["N", 0.8333, 0.5, 0.2366], ["N", 0.0, 0.8333, 0.2366], ["N", 1.0, 0.3333, 0.2366], ["H", 0.3333, 1.0, 0.2585], ["H", 0.1667, 0.1667, 0.2585], ["H", 0.3333, 0.5, 0.2585], ["H", 0.5, 0.8333, 0.2585], ["H", 0.6667, 0.6667, 0.2585], ["H", 0.6667, 0.1667, 0.2585], ["H", 0.8333, 0.5, 0.2585], ["H", 0.0, 0.8333, 0.2585], ["H", 1.0, 0.3333, 0.2585], ["O", 0.8565, 0.5219, 0.9081], ["Nb", 0.9881, 0.3313, 0.6671], ["Nb", 0.5408, 0.5503, 0.883], ["Nb", 0.2868, 0.5106, 0.8382], ["Nb", 0.1843, 0.1794, 0.6697], ["O", 0.3122, 0.6731, 0.641], ["O", 0.1224, 0.6716, 0.7479], ["O", 0.297, 0.6829, 0.8494], ["O", 0.8666, 0.1218, 0.8621], ["O", 0.5097, 0.3218, 0.7373], ["O", 0.1422, 0.3163, 0.6424], ["Mg", 0.6907, 0.4059, 0.7588], ["O", 0.3323, 0.1725, 0.9593], ["O", 0.0102, 0.8573, 0.9108], ["Nb", 0.8886, 0.6837, 0.8905], ["Mg", 0.6801, 0.015, 0.9425], ["Mg", 0.2241, 0.1531, 0.8171], ["O", 0.4212, 0.8534, 0.6938], ["O", 0.8147, 0.2925, 0.6849], ["Nb", 0.2879, 0.4062, 0.7712], ["O", 0.8595, 0.0161, 0.9164], ["O", 0.0018, 0.3343, 0.9172], ["O", 0.3204, 0.1967, 0.6396], ["O", 0.1821, 0.8786, 0.9604], ["O", 0.413, 0.2155, 0.8411], ["Mg", 0.1016, 0.8315, 0.7711], ["O", 0.5077, 0.1496, 0.6915], ["O", 0.6564, 0.8337, 0.9581], ["O", 0.5237, 0.6631, 0.8416], ["O", 0.174, 0.0301, 0.6898], ["O", 0.123, 0.1251, 0.8556], ["Nb", 0.7184, 0.1434, 0.875], ["O", 0.8532, 0.3988, 0.7454], ["Mg", 0.8418, 0.9966, 0.6654], ["O", 0.3273, 0.0712, 0.9092], ["O", 0.357, 0.5785, 0.799], ["O", 0.4984, 0.5083, 0.9603], ["O", 0.3537, 0.3027, 0.6909], ["O", 0.5821, 0.6732, 0.7009], ["O", 0.6242, 0.4825, 0.6871], ["Mg", 0.9521, 0.0017, 0.8783], ["O", 0.8672, 0.8154, 0.8602], ["Nb", 0.0348, 0.475, 0.7391], ["Mg", 0.8379, 0.3614, 0.9355], ["Mg", 0.333, 0.3471, 0.9404], ["O", 0.0761, 0.4518, 0.7013], ["O", 0.4998, 0.5531, 0.7633], ["O", 0.0136, 0.0095, 0.9598], ["O", 0.0954, 0.9409, 0.808], ["Nb", 0.0033, 0.1838, 0.9356], ["O", 0.8193, 0.6769, 0.961], ["O", 0.2955, 0.4866, 0.9205], ["Nb", 0.1677, 0.533, 0.9342], ["Nb", 0.506, 0.4736, 0.721], ["O", 0.3149, 0.4284, 0.7304], ["O", 0.5648, 0.9828, 0.8661], ["O", 0.1575, 0.6424, 0.9069], ["Mg", 0.5768, 0.8466, 0.7155], ["O", 0.711, 0.2856, 0.8551], ["O", 0.2826, 0.2423, 0.7762], ["O", 0.6327, 0.274, 0.6408], ["O", 0.489, 0.3971, 0.9079], ["Mg", 0.6693, 0.5133, 0.9413], ["Nb", 0.178, 0.0024, 0.9348], ["Mg", 0.5023, 0.3206, 0.6612], ["Nb", 0.5698, 0.6336, 0.8017], ["O", 0.6856, 0.0081, 0.6871], ["O", 0.1047, 0.3927, 0.7638], ["O", 0.9789, 0.8537, 0.7463], ["O", 0.6812, 0.8125, 0.6432], ["O", 0.6662, 0.3408, 0.9571], ["O", 0.6724, 0.519, 0.8597], ["O", 0.8399, 0.6769, 0.6435], ["Nb", 0.6756, 0.6537, 0.6644], ["O", 0.4809, 0.9798, 0.6422], ["O", 0.5209, 0.0187, 0.9595], ["O", 0.8524, 0.816, 0.6887], ["O", 0.1695, 0.7642, 0.6903], ["O", 0.8357, 0.1603, 0.642], ["O", 0.0152, 0.0061, 0.6436], ["Mg", 0.0449, 0.2428, 0.8443], ["O", 0.0181, 0.179, 0.6852], ["O", 0.3574, 0.4236, 0.8646], ["O", 0.7196, 0.6635, 0.9085], ["O", 0.288, 0.9649, 0.7435], ["Mg", 0.4808, 0.7874, 0.8656], ["O", 0.0061, 0.4885, 0.9606], ["Nb", 0.3108, 0.8169, 0.6599], ["O", 0.6932, 0.1711, 0.9141], ["Mg", 0.2957, 0.2117, 0.8796], ["O", 0.1563, 0.1712, 0.9159], ["O", 0.6596, 0.336, 0.7988], ["O", 0.3159, 0.6601, 0.9609], ["Mg", 0.3554, 0.1407, 0.7176], ["O", 0.9592, 0.6683, 0.7979], ["Mg", 0.0322, 0.8496, 0.6671], ["Nb", 0.6445, 0.1405, 0.6712], ["O", 0.991, 0.6815, 0.856], ["O", 0.1519, 0.3134, 0.9626], ["O", 0.7146, 0.5829, 0.7397], ["Mg", 0.1127, 0.6067, 0.8664], ["O", 0.1936, 0.3337, 0.8147], ["O", 0.4178, 0.7864, 0.7447], ["O", 0.764, 0.7503, 0.8041], ["O", 0.5366, 0.5131, 0.6395], ["Mg", 0.8298, 0.8378, 0.9406], ["Nb", 0.9423, 0.782, 0.8231], ["Mg", 0.4813, 0.6646, 0.9411], ["O", 0.7259, 0.8707, 0.7426], ["Mg", 0.5036, 0.1615, 0.9385], ["O", 0.0035, 0.4647, 0.6408], ["Nb", 0.5983, 0.3465, 0.8339], ["Nb", 0.2893, 0.8142, 0.7268], ["O", 0.5312, 0.4642, 0.8122], ["Nb", 0.8106, 0.7783, 0.7298], ["O", 0.8515, 0.1664, 0.9618], ["O", 0.5164, 0.6976, 0.8979], ["O", 0.1012, 0.4341, 0.8532], ["O", 0.1754, 0.8476, 0.6393]]}, "structure_after_r2scan": {"lattice_angstrom": [[9.567, 5.524, 0.0], [-9.567, 5.524, 0.0], [0.0, 0.0, 46.604]], "sites_fractional": [["Ga", 0.0001, 0.4958, 0.602], ["Ga", 0.1659, 0.8343, 0.5996], ["Ga", 0.0023, 0.0001, 0.6038], ["Ga", 0.1641, 0.3303, 0.603], ["Ga", 0.3312, 0.6637, 0.6013], ["Ga", 0.3309, 0.1676, 0.6013], ["Ga", 0.5027, 0.4993, 0.6006], ["Ga", 0.6672, 0.8291, 0.6032], ["Ga", 0.4995, 0.9987, 0.6017], ["Ga", 0.6645, 0.3249, 0.603], ["Ga", 0.8338, 0.6647, 0.6031], ["Ga", 0.8344, 0.1647, 0.602], ["N", 0.1648, 0.6647, 0.588], ["N", 0.3348, 0.002, 0.5879], ["N", 0.1638, 0.1654, 0.5878], ["N", 0.3327, 0.4976, 0.5892], ["N", 0.5006, 0.8306, 0.589], ["N", 0.5014, 0.3317, 0.588], ["N", 0.6694, 0.6664, 0.5878], ["N", 0.8334, 0.9965, 0.5894], ["N", 0.667, 0.1614, 0.588], ["N", 0.8317, 0.4962, 0.5898], ["N", 0.9979, 0.8321, 0.5885], ["N", 0.9996, 0.3305, 0.5877], ["Ga", 0.1661, 0.666, 0.5461], ["Ga", 0.3342, 0.0011, 0.5461], ["Ga", 0.1657, 0.1664, 0.5465], ["Ga", 0.3328, 0.4991, 0.5466], ["Ga", 0.5008, 0.8333, 0.5467], ["Ga", 0.5005, 0.333, 0.5464], ["Ga", 0.6676, 0.6673, 0.5464], ["Ga", 0.8336, 0.9995, 0.5471], ["Ga", 0.667, 0.1662, 0.5464], ["Ga", 0.8328, 0.4996, 0.5471], ["Ga", 0.9989, 0.8335, 0.5465], ["Ga", 1.0, 0.3327, 0.5463], ["N", 0.0, 0.5, 0.5326], ["N", 0.1667, 0.8333, 0.5326], ["N", 0.0, 0.0, 0.5326], ["N", 0.1667, 0.3333, 0.5326], ["N", 0.3333, 0.6667, 0.5326], ["N", 0.3333, 0.1667, 0.5326], ["N", 0.5, 0.5, 0.5326], ["N", 0.6667, 0.8333, 0.5326], ["N", 0.5, 0.0, 0.5326], ["N", 0.6667, 0.3333, 0.5326], ["N", 0.8333, 0.6667, 0.5326], ["N", 0.8333, 0.1667, 0.5326], ["Ga", 0.0, 0.5, 0.4906], ["Ga", 0.1667, 0.8333, 0.4906], ["Ga", 0.0, 0.0, 0.4906], ["Ga", 0.1667, 0.3333, 0.4906], ["Ga", 0.3333, 0.6667, 0.4906], ["Ga", 0.3333, 0.1667, 0.4906], ["Ga", 0.5, 0.5, 0.4906], ["Ga", 0.6667, 0.8333, 0.4906], ["Ga", 0.5, 0.0, 0.4906], ["Ga", 0.6667, 0.3333, 0.4906], ["Ga", 0.8333, 0.6667, 0.4906], ["Ga", 0.8333, 0.1667, 0.4906], ["N", 0.1667, 0.6667, 0.4768], ["N", 0.3333, 1.0, 0.4768], ["N", 0.1667, 0.1667, 0.4768], ["N", 0.3333, 0.5, 0.4768], ["N", 0.5, 0.8333, 0.4768], ["N", 0.5, 0.3333, 0.4768], ["N", 0.6667, 0.6667, 0.4768], ["N", 0.8333, 1.0, 0.4768], ["N", 0.6667, 0.1667, 0.4768], ["N", 0.8333, 0.5, 0.4768], ["N", 0.0, 0.8333, 0.4768], ["N", 1.0, 0.3333, 0.4768], ["Ga", 0.1667, 0.6667, 0.4349], ["Ga", 0.3333, 1.0, 0.4349], ["Ga", 0.1667, 0.1667, 0.4349], ["Ga", 0.3333, 0.5, 0.4349], ["Ga", 0.5, 0.8333, 0.4349], ["Ga", 0.5, 0.3333, 0.4349], ["Ga", 0.6667, 0.6667, 0.4349], ["Ga", 0.8333, 1.0, 0.4349], ["Ga", 0.6667, 0.1667, 0.4349], ["Ga", 0.8333, 0.5, 0.4349], ["Ga", 0.0, 0.8333, 0.4349], ["Ga", 1.0, 0.3333, 0.4349], ["N", 0.0, 0.5, 0.4211], ["N", 0.1667, 0.8333, 0.4211], ["N", 0.0, 0.0, 0.4211], ["N", 0.1667, 0.3333, 0.4211], ["N", 0.3333, 0.6667, 0.4211], ["N", 0.3333, 0.1667, 0.4211], ["N", 0.5, 0.5, 0.4211], ["N", 0.6667, 0.8333, 0.4211], ["N", 0.5, 0.0, 0.4211], ["N", 0.6667, 0.3333, 0.4211], ["N", 0.8333, 0.6667, 0.4211], ["N", 0.8333, 0.1667, 0.4211], ["Ga", 0.0, 0.5, 0.3791], ["Ga", 0.1667, 0.8333, 0.3791], ["Ga", 0.0, 0.0, 0.3791], ["Ga", 0.1667, 0.3333, 0.3791], ["Ga", 0.3333, 0.6667, 0.3791], ["Ga", 0.3333, 0.1667, 0.3791], ["Ga", 0.5, 0.5, 0.3791], ["Ga", 0.6667, 0.8333, 0.3791], ["Ga", 0.5, 0.0, 0.3791], ["Ga", 0.6667, 0.3333, 0.3791], ["Ga", 0.8333, 0.6667, 0.3791], ["Ga", 0.8333, 0.1667, 0.3791], ["N", 0.1667, 0.6667, 0.3654], ["N", 0.3333, 1.0, 0.3654], ["N", 0.1667, 0.1667, 0.3654], ["N", 0.3333, 0.5, 0.3654], ["N", 0.5, 0.8333, 0.3654], ["N", 0.5, 0.3333, 0.3654], ["N", 0.6667, 0.6667, 0.3654], ["N", 0.8333, 1.0, 0.3654], ["N", 0.6667, 0.1667, 0.3654], ["N", 0.8333, 0.5, 0.3654], ["N", 0.0, 0.8333, 0.3654], ["N", 1.0, 0.3333, 0.3654], ["H", 0.3333, 1.0, 0.3435], ["H", 0.1667, 0.1667, 0.3435], ["H", 0.3333, 0.5, 0.3435], ["H", 0.5, 0.8333, 0.3435], ["H", 0.6667, 0.6667, 0.3435], ["H", 0.6667, 0.1667, 0.3435], ["H", 0.8333, 0.5, 0.3435], ["H", 0.0, 0.8333, 0.3435], ["H", 1.0, 0.3333, 0.3435], ["Ga", 0.9996, 0.5015, 1.0], ["Ga", 0.1685, 0.8388, 0.0001], ["Ga", 0.0026, 0.0023, 0.0004], ["Ga", 0.1652, 0.3337, 0.0023], ["Ga", 0.3305, 0.669, 0.0008], ["Ga", 0.3342, 0.1691, 1.0], ["Ga", 0.501, 0.5043, 0.0001], ["Ga", 0.6645, 0.8328, 0.9988], ["Ga", 0.5014, 0.0027, 0.9983], ["Ga", 0.6677, 0.336, 0.9979], ["Ga", 0.8335, 0.6702, 0.9993], ["Ga", 0.836, 0.1693, 0.0019], ["N", 0.1648, 0.6705, 0.0134], ["N", 0.3364, 0.0037, 0.0135], ["N", 0.1681, 0.1675, 0.0144], ["N", 0.3326, 0.5022, 0.0139], ["N", 0.4995, 0.8353, 0.0131], ["N", 0.5016, 0.336, 0.0129], ["N", 0.666, 0.6697, 0.0141], ["N", 0.8332, 0.9989, 0.0134], ["N", 0.6686, 0.1708, 0.0132], ["N", 0.833, 0.5017, 0.0129], ["N", 0.0014, 0.8358, 0.0137], ["N", 0.0005, 0.3364, 0.0149], ["Ga", 0.1662, 0.6673, 0.0556], ["Ga", 0.3342, 0.0006, 0.0554], ["Ga", 0.167, 0.1663, 0.056], ["Ga", 0.3339, 0.5006, 0.0558], ["Ga", 0.5005, 0.8341, 0.0552], ["Ga", 0.5007, 0.3338, 0.0551], ["Ga", 0.6667, 0.6674, 0.0555], ["Ga", 0.833, 0.999, 0.0555], ["Ga", 0.6664, 0.1676, 0.0552], ["Ga", 0.8328, 0.5, 0.055], ["Ga", 0.9999, 0.8333, 0.0555], ["Ga", 0.9999, 0.3339, 0.0563], ["N", 0.0, 0.5, 0.0695], ["N", 0.1667, 0.8333, 0.0695], ["N", 0.0, 0.0, 0.0695], ["N", 0.1667, 0.3333, 0.0695], ["N", 0.3333, 0.6667, 0.0695], ["N", 0.3333, 0.1667, 0.0695], ["N", 0.5, 0.5, 0.0695], ["N", 0.6667, 0.8333, 0.0695], ["N", 0.5, 0.0, 0.0695], ["N", 0.6667, 0.3333, 0.0695], ["N", 0.8333, 0.6667, 0.0695], ["N", 0.8333, 0.1667, 0.0695], ["Ga", 0.0, 0.5, 0.1115], ["Ga", 0.1667, 0.8333, 0.1115], ["Ga", 0.0, 0.0, 0.1115], ["Ga", 0.1667, 0.3333, 0.1115], ["Ga", 0.3333, 0.6667, 0.1115], ["Ga", 0.3333, 0.1667, 0.1115], ["Ga", 0.5, 0.5, 0.1115], ["Ga", 0.6667, 0.8333, 0.1115], ["Ga", 0.5, 0.0, 0.1115], ["Ga", 0.6667, 0.3333, 0.1115], ["Ga", 0.8333, 0.6667, 0.1115], ["Ga", 0.8333, 0.1667, 0.1115], ["N", 0.1667, 0.6667, 0.1252], ["N", 0.3333, 1.0, 0.1252], ["N", 0.1667, 0.1667, 0.1252], ["N", 0.3333, 0.5, 0.1252], ["N", 0.5, 0.8333, 0.1252], ["N", 0.5, 0.3333, 0.1252], ["N", 0.6667, 0.6667, 0.1252], ["N", 0.8333, 1.0, 0.1252], ["N", 0.6667, 0.1667, 0.1252], ["N", 0.8333, 0.5, 0.1252], ["N", 0.0, 0.8333, 0.1252], ["N", 1.0, 0.3333, 0.1252], ["Ga", 0.1667, 0.6667, 0.1672], ["Ga", 0.3333, 1.0, 0.1672], ["Ga", 0.1667, 0.1667, 0.1672], ["Ga", 0.3333, 0.5, 0.1672], ["Ga", 0.5, 0.8333, 0.1672], ["Ga", 0.5, 0.3333, 0.1672], ["Ga", 0.6667, 0.6667, 0.1672], ["Ga", 0.8333, 1.0, 0.1672], ["Ga", 0.6667, 0.1667, 0.1672], ["Ga", 0.8333, 0.5, 0.1672], ["Ga", 0.0, 0.8333, 0.1672], ["Ga", 1.0, 0.3333, 0.1672], ["N", 0.0, 0.5, 0.1809], ["N", 0.1667, 0.8333, 0.1809], ["N", 0.0, 0.0, 0.1809], ["N", 0.1667, 0.3333, 0.1809], ["N", 0.3333, 0.6667, 0.1809], ["N", 0.3333, 0.1667, 0.1809], ["N", 0.5, 0.5, 0.1809], ["N", 0.6667, 0.8333, 0.1809], ["N", 0.5, 0.0, 0.1809], ["N", 0.6667, 0.3333, 0.1809], ["N", 0.8333, 0.6667, 0.1809], ["N", 0.8333, 0.1667, 0.1809], ["Ga", 0.0, 0.5, 0.2229], ["Ga", 0.1667, 0.8333, 0.2229], ["Ga", 0.0, 0.0, 0.2229], ["Ga", 0.1667, 0.3333, 0.2229], ["Ga", 0.3333, 0.6667, 0.2229], ["Ga", 0.3333, 0.1667, 0.2229], ["Ga", 0.5, 0.5, 0.2229], ["Ga", 0.6667, 0.8333, 0.2229], ["Ga", 0.5, 0.0, 0.2229], ["Ga", 0.6667, 0.3333, 0.2229], ["Ga", 0.8333, 0.6667, 0.2229], ["Ga", 0.8333, 0.1667, 0.2229], ["N", 0.1667, 0.6667, 0.2366], ["N", 0.3333, 1.0, 0.2366], ["N", 0.1667, 0.1667, 0.2366], ["N", 0.3333, 0.5, 0.2366], ["N", 0.5, 0.8333, 0.2366], ["N", 0.5, 0.3333, 0.2366], ["N", 0.6667, 0.6667, 0.2366], ["N", 0.8333, 1.0, 0.2366], ["N", 0.6667, 0.1667, 0.2366], ["N", 0.8333, 0.5, 0.2366], ["N", 0.0, 0.8333, 0.2366], ["N", 1.0, 0.3333, 0.2366], ["H", 0.3333, 1.0, 0.2585], ["H", 0.1667, 0.1667, 0.2585], ["H", 0.3333, 0.5, 0.2585], ["H", 0.5, 0.8333, 0.2585], ["H", 0.6667, 0.6667, 0.2585], ["H", 0.6667, 0.1667, 0.2585], ["H", 0.8333, 0.5, 0.2585], ["H", 0.0, 0.8333, 0.2585], ["H", 1.0, 0.3333, 0.2585], ["O", 0.859, 0.524, 0.9078], ["Nb", 0.9855, 0.331, 0.667], ["Nb", 0.54, 0.5494, 0.8828], ["Nb", 0.2816, 0.5071, 0.8385], ["Nb", 0.183, 0.1803, 0.6694], ["O", 0.3148, 0.6761, 0.6412], ["O", 0.1145, 0.6701, 0.7476], ["O", 0.2925, 0.6795, 0.8492], ["O", 0.8549, 0.118, 0.8612], ["O", 0.5053, 0.3234, 0.7374], ["O", 0.1413, 0.3163, 0.6424], ["Mg", 0.6857, 0.4054, 0.759], ["O", 0.332, 0.1736, 0.9595], ["O", 0.0096, 0.8589, 0.9113], ["Nb", 0.8894, 0.6862, 0.8908], ["Mg", 0.6804, 0.0165, 0.9424], ["Mg", 0.217, 0.1523, 0.8171], ["O", 0.4191, 0.862, 0.694], ["O", 0.8126, 0.292, 0.6848], ["Nb", 0.2821, 0.4067, 0.7712], ["O", 0.8594, 0.0179, 0.9162], ["O", 0.0025, 0.3354, 0.9172], ["O", 0.3197, 0.1959, 0.6398], ["O", 0.1829, 0.8806, 0.9606], ["O", 0.4036, 0.2142, 0.8406], ["Mg", 0.0961, 0.8288, 0.7711], ["O", 0.5067, 0.1531, 0.6912], ["O", 0.6569, 0.8352, 0.9582], ["O", 0.5198, 0.6607, 0.8414], ["O", 0.1722, 0.0315, 0.6898], ["O", 0.1127, 0.1232, 0.8556], ["Nb", 0.7094, 0.1415, 0.8751], ["O", 0.8467, 0.396, 0.7452], ["Mg", 0.8402, 0.9966, 0.6651], ["O", 0.3251, 0.0703, 0.9092], ["O", 0.3525, 0.576, 0.7993], ["O", 0.4977, 0.5098, 0.9604], ["O", 0.3516, 0.3052, 0.6907], ["O", 0.5779, 0.6723, 0.7005], ["O", 0.6238, 0.4833, 0.6874], ["Mg", 0.9397, 0.9998, 0.8774], ["O", 0.8606, 0.8121, 0.8605], ["Nb", 0.0283, 0.4737, 0.7389], ["Mg", 0.8386, 0.3649, 0.935], ["Mg", 0.333, 0.348, 0.9402], ["O", 0.0726, 0.4498, 0.7013], ["O", 0.4937, 0.5547, 0.7631], ["O", 0.0142, 0.0116, 0.9598], ["O", 0.0925, 0.9387, 0.8082], ["Nb", 0.0041, 0.1855, 0.9357], ["O", 0.8188, 0.6787, 0.9611], ["O", 0.2955, 0.4878, 0.9206], ["Nb", 0.1681, 0.5351, 0.9341], ["Nb", 0.5018, 0.4749, 0.721], ["O", 0.3091, 0.4257, 0.7304], ["O", 0.5543, 0.98, 0.8678], ["O", 0.1589, 0.6448, 0.9067], ["Mg", 0.5716, 0.8453, 0.715], ["O", 0.6993, 0.2817, 0.8553], ["O", 0.2787, 0.2438, 0.7765], ["O", 0.6323, 0.2742, 0.6409], ["O", 0.4896, 0.3985, 0.9083], ["Mg", 0.6679, 0.515, 0.9414], ["Nb", 0.1785, 0.004, 0.9351], ["Mg", 0.5021, 0.3203, 0.6618], ["Nb", 0.5675, 0.6369, 0.8013], ["O", 0.6841, 0.0077, 0.6868], ["O", 0.1003, 0.3954, 0.7641], ["O", 0.9741, 0.8554, 0.7469], ["O", 0.6798, 0.8112, 0.6431], ["O", 0.6669, 0.3434, 0.9572], ["O", 0.6657, 0.5151, 0.8593], ["O", 0.839, 0.6767, 0.6435], ["Nb", 0.675, 0.6529, 0.6643], ["O", 0.4807, 0.9805, 0.642], ["O", 0.522, 0.0215, 0.9596], ["O", 0.8501, 0.8137, 0.689], ["O", 0.1666, 0.7631, 0.69], ["O", 0.8329, 0.1595, 0.6419], ["O", 0.0136, 0.0054, 0.6436], ["Mg", 0.0338, 0.2403, 0.8436], ["O", 0.0153, 0.178, 0.6848], ["O", 0.3542, 0.4225, 0.865], ["O", 0.7195, 0.6633, 0.9085], ["O", 0.2855, 0.9649, 0.7435], ["Mg", 0.4758, 0.7847, 0.8656], ["O", 0.0066, 0.4893, 0.9606], ["Nb", 0.3102, 0.8191, 0.6596], ["O", 0.6935, 0.174, 0.9143], ["Mg", 0.287, 0.2091, 0.8792], ["O", 0.1589, 0.1749, 0.9162], ["O", 0.6463, 0.3217, 0.7982], ["O", 0.3155, 0.6608, 0.961], ["Mg", 0.3532, 0.1414, 0.7178], ["O", 0.9505, 0.6653, 0.7981], ["Mg", 0.0314, 0.8503, 0.6672], ["Nb", 0.6421, 0.1399, 0.671], ["O", 0.99, 0.684, 0.8562], ["O", 0.152, 0.3154, 0.9627], ["O", 0.7101, 0.5839, 0.7401], ["Mg", 0.1088, 0.6053, 0.8664], ["O", 0.1868, 0.3321, 0.8151], ["O", 0.4096, 0.7794, 0.7438], ["O", 0.7611, 0.7556, 0.8042], ["O", 0.5359, 0.5121, 0.6397], ["Mg", 0.8307, 0.8397, 0.9404], ["Nb", 0.9377, 0.7814, 0.8233], ["Mg", 0.4812, 0.6656, 0.941], ["O", 0.7198, 0.8697, 0.7425], ["Mg", 0.5046, 0.1636, 0.9384], ["O", 0.0025, 0.4646, 0.6408], ["Nb", 0.5891, 0.3418, 0.8329], ["Nb", 0.284, 0.8134, 0.7265], ["O", 0.5388, 0.4695, 0.811], ["Nb", 0.8067, 0.7788, 0.73], ["O", 0.8524, 0.1655, 0.962], ["O", 0.5178, 0.6986, 0.8977], ["O", 0.0957, 0.4315, 0.8535], ["O", 0.1755, 0.8493, 0.6392]]}, "definitions": "The barrier for holes is the channel's valence edge less the insulator's, and that for electrons is the insulator's conduction edge less the channel's. By our own rule, the glass's valence edge passes over one filled level for every 20 anions, which in oxides usually puts it 0.2 to 0.7 eV under the highest, and with nitrogen can put it further. Its conduction edge passes over up to as many empty levels that are spread over fewer than ten atoms.", "run_times": ["r²SCAN and HSE06 on the channel's crystal (4 atoms): 11 s on 16 vCPUs (Intel Xeon).", "melt, quench and vibrations of the glass with PET-MAD, 6 runs (110 atoms): 2,274 to 3,875 s each on 4 vCPUs (AMD EPYC).", "r²SCAN relaxation of the glass in the DFT code, 6 runs (110 atoms): 249 to 923 s each on 16 vCPUs (AMD EPYC, Intel Xeon).", "levels of the glass in the DFT code, once with HSE06 and twice with dielectric-dependent PBE0, 6 runs (110 atoms): 264 to 522 s each on 16 vCPUs (AMD EPYC, Intel Xeon).", "melt and quench of the insulator on the channel with PET-MAD, 10 runs (287 atoms): 657 to 1,606 s each on 16 vCPUs (AMD EPYC, Intel Xeon).", "r²SCAN relaxation of the stack in the DFT code, 10 runs (377 atoms): 458 to 777 s each on 16 vCPUs (AMD EPYC, Intel Xeon)."]}